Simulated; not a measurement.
{"formula": "Ca2Ti3O8", "space_group": "C2/m", "property": "band gap under pressure", "method": {"name": "r²SCAN, from cells of slightly less and more volume with the shape and atoms relaxed, at 0 K", "program": "dft", "known_error": "In our tests of r²SCAN on nine mostly stiff crystals without moments, the gap's dE/d ln V was on average 1.0 eV from the measured one and its dE/dP 7 meV per GPa, though a soft crystal's error per GPa can be many times that."}, "notes": ["The remaining notes are on the crystal's structure and ground state.", "In a wide-gap oxide of Ti, V, Nb, Ta, Mo or W, the gap in r²SCAN is typically 0 to 15% below the measured edge of absorption, by our tests."], "structure": {"cell": {"a": 11.133, "b": 6.07, "c": 5.05, "beta": 110.51}, "sites": [["Ca", "4i", 0.2747, 0, 0.8383], ["Ti", "2a", 0, 0, 0], ["Ti", "4h", 0, 0.2662, 0.5], ["O", "4i", 0.0995, 0, 0.4054], ["O", "4i", 0.3965, 0, 0.548], ["O", "8j", 0.1037, 0.2201, 0.8932]], "relaxed_in": "r²SCAN", "starting_structure": "a calculated one from the Materials Project"}, "values": {"gap_slope_with_pressure_meV_per_GPa": 7.4, "gap_slope_with_log_volume_eV": -1.03, "least_direct_gap_slope_with_log_volume_eV": -1.58, "hydrostatic_bulk_modulus_GPa": 139}, "ground_state": {"method": "r²SCAN", "program": "dft", "energy_above_hull_meV_per_atom": 9, "band_gap_eV": 3.24, "magnetic_order": "none"}, "notes_on_the_results": {"notes": ["With 2% less and more volume (steps of 0.02 in ln V), and the shape and atoms relaxed, the pressure changes by +2.91 and −2.67 GPa, which is a bulk modulus of 139 GPa. Each 1% of volume changes a by 0.46%, b by 0.30% and c by 0.24%, and the angles too.", "The r²SCAN gap changes by +20 meV when squeezed and by −21 meV when stretched, so dE/d ln V is −1.03 eV and dE/dP is 7.4 meV per GPa.", "The least direct gap changes by +30 meV when squeezed and by −33 meV when stretched, so its dE/d ln V is −1.58 eV and its dE/dP is 11.3 meV per GPa."]}, "run_times": {"this_property": ["r²SCAN relaxation in a fixed cell, 7 runs (13 atoms, 240 k-points): from 9 s (2 steps) to 30 s (6 steps) on 16 vCPUs, summing to 2.5 min.", "r²SCAN single point with band energies, 3 runs (13 atoms, 60 k-points, bands at 78 k-points): 9 to 10 s each on 4 vCPUs (AMD EPYC), summing to 29 s.", "Together these used 42 vCPU-minutes."]}}